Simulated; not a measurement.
{"formula": "CaZrTi2O7", "space_group": "C2/c", "property": "Bader charges", "method": {"name": "r²SCAN, with Bader's analysis of the density", "program": "our DFT code", "known_error": "In our tests on over 100 crystals, our DFT code's and VASP's mean charges of an element differed by 0.01 e in the median, and by about 0.3 e at most, in perchlorates, where our DFT code's match a calculation with all the electrons."}, "notes": ["Sites are numbered by element in the order of the structure's list, and are given only where an element's atoms differ by 0.05 e or more.", "A Bader charge is not an oxidation state: in a salt it's usually smaller, and in an alloy it also counts how the atoms share the space.", "Our own script averages the atoms' charges, and gives any maximum of the density on a bond between two like atoms of a non-metal or metalloid to those atoms.", "The remaining notes are on the crystal's structure and ground state.", "In a wide-gap oxide of Ti, V, Nb, Ta, Mo or W, the gap in r²SCAN is typically 0 to 15% below the measured edge of absorption, by our tests."], "caution": "The crystal's structure or ground state is in some doubt; see the notes after the results.", "values": {"mean_charges_e": {"Ca": 1.61, "Zr": 2.69, "Ti": 2.34, "O": -1.28}, "charges_of_unlike_sites_e": {"Ti1": 2.28, "Ti2": 2.37, "Ti3": 2.36, "O1": -1.31, "O2": -1.29, "O3": -1.25, "O4": -1.24, "O5": -1.23, "O6": -1.34, "O7": -1.32}, "mean_basin_volumes_Å3": {"Ca": 11.3, "Zr": 10.1, "Ti": 7.0, "O": 13.1}}, "structure": {"cell": {"a": 12.428, "b": 7.298, "c": 11.396, "beta": 100.54}, "sites": [["Ca", "8f", 0.1281, 0.1255, 0.0081], ["Zr", "8f", 0.1239, 0.3786, 0.4756], ["Ti", "4e", 0, 0.0367, 0.25], ["Ti", "4e", 0, 0.622, 0.25], ["Ti", "8f", 0.2458, 0.3625, 0.2453], ["O", "8f", 0.0023, 0.3784, 0.5816], ["O", "8f", 0.0288, 0.1359, 0.3983], ["O", "8f", 0.1007, 0.1617, 0.7796], ["O", "8f", 0.1142, 0.4512, 0.2922], ["O", "8f", 0.1928, 0.1314, 0.2199], ["O", "8f", 0.2075, 0.4151, 0.0715], ["O", "8f", 0.209, 0.1706, 0.5823]], "relaxed_in": "r²SCAN", "starting_structure": "a calculated one from the Open Quantum Materials Database"}, "ground_state": {"method": "r²SCAN", "program": "our DFT code", "energy_above_hull_meV_per_atom": 7, "magnetic_order": "none"}, "notes_on_the_results": {"notes": ["The remaining notes are on the crystal's structure and ground state.", "The crystal lies 7 meV per atom above another structure of this formula, one from the Materials Project in space group P-1."]}, "run_times": {"this_property": ["Our DFT code, r²SCAN single point with Bader charges (44 atoms, 75 k-points): 28 s on 16 vCPUs (AMD EPYC)."]}}